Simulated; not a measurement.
{"formula": "BaBi3", "space_group": "Cmcm", "property": "optical response and colour of a metal", "method": {"name": "r²SCAN+rVV10", "program": "dft", "known_error": "In our tests on 21 metals, its reflectance near 633 nm missed the measured one by 4 percentage points in the median, but by 19 to 28 in copper, TiN and AuAl₂, and in an earlier test by 38 in VN."}, "notes": ["The spectrum is that of independent particles, without local fields or spin–orbit coupling. The free electrons' damping isn't calculated, but taken as 0.1 eV. The transitions between bands are smeared by 0.1 eV, and their lifetimes, which would smooth peaks and dips, are left out.", "The lowest plasmon is taken as the first energy at which ε₁ rises through zero with an ε₂ under 2, or under 5 if that zero is sharp. The strongest peak of energy loss can lie far higher. Over 8 eV ε₁ often grazes zero, so the plasmon can be many eV wide, and another zero could have counted. Its energy hasn't been tested against measurement."], "caution": "The crystal's structure or ground state is in some doubt; see the notes after the results.", "structure": {"cell": {"a": 4.976, "b": 24.383, "c": 4.742}, "sites": [["Ba", "4c", 0, 0.0788, 0.25], ["Bi", "4c", 0, 0.4576, 0.25], ["Bi", "4c", 0, 0.6878, 0.25], ["Bi", "4c", 0, 0.8103, 0.25]], "relaxed_in": "r²SCAN+rVV10", "starting_structure": "a calculated one from the Alexandria database"}, "values": {"unscreened_plasma_energy_of_free_electrons_eV": 5.02, "least_unscreened_plasma_energy_over_polarisations_eV": 2.71, "polarisation_of_plasmon_and_onset": "along a", "lowest_plasmon_eV": 11.29, "interband_onset_eV": null, "reflectance_percent": {"450 nm": 48, "550 nm": 61, "633 nm": 66, "650 nm": 67}, "permittivity_at_633_nm": {"ε1": -6.0, "ε2": 8.2}, "dip_in_reflectance": {"wavelength_nm": 420, "reflectance_percent": 44}, "interband_ε2": {"0.5 eV": 112, "0.75 eV": 39, "1 eV": 17, "1.25 eV": 13, "1.5 eV": 12, "2 eV": 7.9, "3 eV": 12, "5 eV": 5.0}, "plasmonic_quality_−ε1/ε2_at_633_nm": 0.73, "colour_CIELAB": {"L*": 82, "a*": 0, "b*": 12, "C*": 12}, "sunlight_absorbed_by_an_opaque_piece_percent": 31, "daylight_through_a_10_nm_film_percent": 41, "width_of_hyperbolic_range_eV": 0.0, "absorption_of_a_small_sphere_in_water_um2_per_um3": {"400 to 700 nm": 27, "700 to 1350 nm": 3.5}, "mean_interband_ε2_from_800_to_2500_nm": 30}, "ground_state": {"method": "r²SCAN+rVV10", "program": "dft", "energy_above_hull_meV_per_atom": 78, "magnetic_order": "none"}, "notes_on_the_results": {"notes": ["A reflectance is a flat surface's at normal incidence, and the colour is that of its mirror reflection in daylight. They and ε are means over polarisations. The film is free-standing, and the sunlight is AM1.5G. The sphere is far smaller than the wavelength, and a value for a range is a mean over photon energy. The dip is the lowest clear local minimum from 390 to 750 nm, and its place is only rough.", "The crystal is so anisotropic that the film is calculated from the whole tensor of ε, and not from its mean. The film's value is the daylight that passes through flat grains which are much wider than the wavelength, averaged over all their orientations, for unpolarised light that falls face on. A single crystal 10 nm thick would pass 34 to 51%, depending on its orientation. A film whose grains are far smaller than its thickness would pass 40%, by Bruggeman's effective medium. We haven't tested either model of the grains against a measured film, and grains of a size between them can give a value outside both.", "The free electrons' plasma energy is 5.02 eV (5.9 along a, 2.7 along b and 5.7 along c). The plasmon is given for light polarised along a, where the crystal conducts best. That polarisation's ε₁ first rises through zero at 4.32 eV, but with an ε₂ of 4.7 that is too damped to count as a plasmon. With such a loss a zero counts only if its width is under a fifth of its energy, and this one's width is 2.21 eV. The lowest zero that is sharp, or has little loss, is the plasmon at 11.29 eV.", "Up to 8 eV, the mean ε₂ of the transitions between bands has a local peak of 13 at 3.1 eV. For light polarised along a, the ε₂ of the transitions between bands is already over 1 at 0.3 eV, the lowest energy that is looked at, so no onset is given. A clear window, in which it stays under 1 just above the plasmon, is looked for only where the plasmon lies under 5 eV.", "At 633 nm, by axis, ε is −11 + 3.9i along a, 5.7 + 12i along b and −13 + 8.7i along c. Depending on the polarisation, it reflects 84% along a, 40% along b and 75% along c, a contrast of 44 points.", "Between 0.5 and 5 eV, a small sphere of it in water absorbs with its most prominent peak at 2.76 eV, where its cross-section for each volume is 39 μm² per μm³ and ε is −3.5 + 5.6i for the polarisation that absorbs most. By 5 eV that cross-section has risen further, to 98. The sphere's plasmon needs ε₁ near −3.5 and a small ε₂.", "From 0.78 eV to 3.11 eV, ε₁ is negative for one polarisation and positive for another, and that is the widest of several such stretches. But to count as hyperbolic it has to be larger in size than ε₂ in both, and no such range is 0.05 eV wide. Within that stretch it comes nearest at 2.32 eV, where ε is −5.2 + 4.0i along a, 9.1 + 14i along b and −8.8 + 6.2i along c.", "The remaining notes are on the crystal's structure and ground state.", "Another structure of this formula, one built by analogy with a form of BaSb₃, in space group C2/m, lies 58 meV per atom below the crystal.", "Another structure of this formula, one from the Materials Project in space group Pm-3m, lies 30 meV per atom below the crystal."]}, "run_times": {"this_property": ["r²SCAN+rVV10 single point with independent-particle optics (8 atoms, 243 k-points, 144 bands, k·p interpolation between the k-points): 3.5 min on 4 vCPUs (Intel Xeon)."]}}